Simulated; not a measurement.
{"formula": "Ti6Sb2N", "space_group": "P-3m1", "property": "Bader charges", "method": {"name": "r²SCAN, with Bader's analysis of the density", "program": "our DFT code", "known_error": "In our tests on over 100 crystals, our DFT code's and VASP's mean charges of an element differed by 0.01 e in the median, and by about 0.3 e at most, in perchlorates, where our DFT code's match a calculation with all the electrons."}, "notes": ["A Bader charge is not an oxidation state: in a salt it's usually smaller, and in an alloy it also counts how the atoms share the space.", "Our own script averages the atoms' charges, and gives any maximum of the density on a bond between two like atoms of a non-metal or metalloid to those atoms.", "Electrons between the atoms, as in an electride, count as an atom's unless the density has a maximum there.", "The values leave out spin–orbit coupling."], "caution": "The crystal's structure or ground state is in some doubt; see the notes after the results.", "structure": {"cell": {"a": 5.873, "c": 4.814}, "sites": [["Ti", "6i", 0.1624, 0.8376, 0.2595], ["Sb", "2d", "1/3", "2/3", 0.752], ["N", "1a", 0, 0, 0]], "relaxed_in": "r²SCAN", "starting_structure": "a calculated one from the Alexandria database"}, "values": {"mean_charges_e": {"Ti": 0.89, "Sb": -1.69, "N": -1.94}, "mean_basin_volumes_Å3": {"Ti": 12.5, "Sb": 28.8, "N": 11.2}}, "ground_state": {"method": "r²SCAN", "program": "our DFT code", "energy_above_hull_meV_per_atom": 43, "magnetic_order": "ferromagnetic", "kind_of_order_is_decided_in_this_method": false}, "notes_on_the_results": {"notes": ["The remaining notes are on the crystal's structure and ground state.", "The magnetic order is undecided, since the lowest states are too close to rank with confidence. DFT often gives a metal weak moments that the real one lacks, so this one's may not be real."]}, "run_times": {"this_property": ["Our DFT code, r²SCAN single point with Bader charges (9 atoms, 750 k-points, spin-polarised): 37 s on 16 vCPUs (AMD EPYC)."]}}